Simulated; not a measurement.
{"formula": "Cs3Tl2Cl9", "space_group": "R-3c", "property": "orbital make-up of the electronic states", "method": {"name": "r²SCAN+rVV10, with Löwdin's projections of the states", "program": "our DFT code", "known_error": "In our tests on 61 crystals, our DFT code and VASP agreed within 0.05 eV on a centre and 1 point on a share nine times in ten, but another choice of orbitals often changes a share by 10 to 60% of itself, and typically moves a centre by 0.1 eV, or by 0.3 for an early metal's d and 0.7 for a metal's p."}, "notes": ["Our DFT code projects the states on free atoms' orbitals, made orthogonal by Löwdin's method, and our own script averages over energy, so counts and shares are approximate.", "A shell's centre is the mean energy of the middle 80% of its filled states, over all its element's atoms, and its marks are the means around their 10% and 90% points. Its count includes its share of the bonds, so a formally empty shell has one too.", "Energies are from the valence-band top, and states are counted down to −17 eV. A shell may have gaps between its marks, so its centre is a mean and needn't be a level. Weight in a distant band can pull a mark far out, and the centre too.", "The shares of the highest filled and the lowest empty state are means over any states that are degenerate with them. Those within 0.3 eV can differ, since a flatter band nearby can outweigh that state.", "The rest of the states lies in shells that aren't named, such as most elements' outer s, or in no orbital, as between the atoms. Most metals' empty p shells aren't projected on, so their neighbours' counts and shares take in part of that weight.", "The empty d shell of Cs isn't projected on, so the other atoms' shares take in part of that weight.", "These states are calculated without spin–orbit coupling, which would split Cs 5p and Tl 6p.", "The remaining notes are on the crystal's structure and ground state.", "The gap of a halide in r²SCAN+rVV10 is typically 25 to 35% too narrow, by our tests."], "values": {"filled_shells": {"Cs 5p": {"electrons_per_atom": 6.0, "centre_eV": -5.72, "lower_mark_eV": -5.8, "upper_mark_eV": -5.4}, "Tl 6s": {"electrons_per_atom": 1.0, "centre_eV": -5.46, "lower_mark_eV": -12.2, "upper_mark_eV": -4.8}, "Tl 6p": {"electrons_per_atom": 1.3, "centre_eV": null, "lower_mark_eV": null, "upper_mark_eV": -1.7}, "Cl 3p": {"electrons_per_atom": 5.5, "centre_eV": -0.98, "lower_mark_eV": -2.9, "upper_mark_eV": -0.2}}, "shares_within_0.3_eV_of_the_valence_band_top_percent": {"Cl 3p": 98, "the rest": 2}, "shares_within_0.3_eV_of_the_conduction_band_bottom_percent": {"Cl 3p": 47, "Tl 6s": 44, "Tl 6p": 1, "the rest": 8}, "shares_of_the_highest_filled_state_percent": {"Cl 3p": 98, "the rest": 2}, "shares_of_the_lowest_empty_state_percent": {"Cl 3p": 41, "Tl 6s": 40, "the rest": 20}}, "structure": {"cell": {"a": 12.75, "c": 18.102}, "sites": [["Cs", "18e", 0.3384, 0, 0.25], ["Tl", "12c", 0, 0, 0.1474], ["Cl", "18e", 0.8422, 0, 0.25], ["Cl", "36f", 0.0036, 0.1783, 0.4134]], "relaxed_in": "r²SCAN+rVV10", "starting_structure": "a measured one from the Crystallography Open Database"}, "ground_state": {"method": "r²SCAN+rVV10", "program": "our DFT code", "energy_above_hull_meV_per_atom": 0, "magnetic_order": "none"}, "notes_on_the_results": {"notes": ["Part of Tl 6p lies far down, among the s bands, which pull its lower mark down to −13.6 eV, and can pull its centre too, which comes out at −6.45 eV, so neither is given as a value.", "The highest energy at which Cs 5p holds most of the states is −5.64 eV, and the next band begins 0.50 eV above that."]}, "run_times": {"this_property": ["Our DFT code, r²SCAN+rVV10 single point with density of states (28 atoms, 3×3×3 k-mesh, 6×6×6 k-mesh for the density of states): 48 s on 16 vCPUs (AMD EPYC)."]}}